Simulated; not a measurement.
{"formula": "K3La2HoTe6", "space_group": "C2/m", "property": "Bader charges", "method": {"name": "r²SCAN+rVV10, with Bader's analysis of the density", "program": "our DFT code", "known_error": "In our tests on ten compounds of lanthanides with 4f in the core, our DFT code's charge on the lanthanide was 0.03 to 0.08 e higher than VASP's, and no other element's differed by more."}, "notes": ["A Bader charge is not an oxidation state: in a salt it's usually smaller, and in an alloy it also counts how the atoms share the space.", "Our own script averages the atoms' charges, and gives any maximum of the density on a bond between two like atoms of a non-metal or metalloid to those atoms.", "The values leave out spin–orbit coupling.", "The remaining notes are on the crystal's structure and ground state.", "Ho is calculated as trivalent, with its 4f electrons held in the core, so their moment and levels are left out. Its PAW file is pslibrary's, regenerated with an added f projector that was set by agreement with VASP.", "The gap in r²SCAN+rVV10 is typically 20 to 30% too narrow, by our tests.", "With spin–orbit coupling a gap in r²SCAN+rVV10 is usually too narrow, so it needn't be nearer the real one than the gap without.", "The ground state's values with spin–orbit coupling are our DFT code's without it, plus the changes that VASP finds in r²SCAN, since our DFT code can't add it with our PAW files that hold 4f electrons in the core."], "caution": "The crystal's structure or ground state is in some doubt; see the notes after the results.", "values": {"mean_charges_e": {"K": 0.79, "La": 1.76, "Ho": 1.81, "Te": -1.29}, "mean_basin_volumes_Å3": {"K": 22.5, "La": 23.7, "Ho": 17.8, "Te": 52.1}}, "structure": {"cell": {"a": 7.972, "b": 13.81, "c": 8.513, "beta": 108.23}, "sites": [["K", "2a", 0, 0, 0], ["K", "4g", 0, 0.3297, 0], ["La", "4h", 0, 0.1662, 0.5], ["Ho", "2d", 0, 0.5, 0.5], ["Te", "4i", 0.2522, 0, 0.7177], ["Te", "8j", 0.2325, 0.3395, 0.7166]], "relaxed_in": "r²SCAN+rVV10", "starting_structure": "a calculated one from the Alexandria database"}, "ground_state": {"method": "r²SCAN+rVV10", "program": "our DFT code", "energy_above_hull_meV_per_atom": 6, "magnetic_order_without_4f_moments": "none"}, "notes_on_the_results": {"notes": ["The remaining notes are on the crystal's structure and ground state.", "The ground state's band edges weren't searched for again with spin–orbit coupling, so its gap with that may be too wide."]}, "run_times": {"this_property": ["Our DFT code, r²SCAN+rVV10 single point with Bader charges (12 atoms, 100 k-points): 36 s on 16 vCPUs (Intel Xeon)."]}}